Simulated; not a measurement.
{"formula": "Ba2ZnUSe5", "space_group": "Cmc2_1", "property": "magnetic ground state among collinear orders", "method": {"name": "r²SCAN+rVV10", "program": "dft", "known_error": "On compounds of Ce, Yb and the actinides in our tests, it told rightly whether a magnet has a net moment or is an antiferromagnet in 29 of 41, and gave moments to 30 of 43 that have no magnetic order. Its competing phases and elements may have used any of our builds. Put on one zero, their energies agreed within 0.13 meV per atom in nine of ten, but about one magnetic run in fifty ended in another state."}, "notes": ["The moments are spins alone, and a site's is that within a sphere whose radius is about 0.4 of its atom's shortest bond.", "A label such as Se1 counts that element's sites, in the structure's order.", "The values with spin–orbit coupling rest on a further run, with no atom moved and the spins started along c. All the others leave it out. A small change in an actinide's spin doesn't show that the coupling matters little.", "A partly filled 5f shell has several states in r²SCAN, and a calculation can end in one that is up to 0.1 eV per atom above the lowest, with another gap and another ranking of the magnetic orders.", "The moments on uranium are the spins alone, without the orbital moment, which opposes the spin and is usually as large or larger. The real moments on uranium, and their order, may be quite different, or they may vanish.", "r²SCAN puts the filled 5f levels of uranium too high and the empty ones too low, so the real gap may be much wider than r²SCAN's.", "With spin–orbit coupling a gap in r²SCAN+rVV10 is usually too narrow, so it needn't be nearer the real one than the gap without."], "caution": "Some of these results are doubtful; see the notes after them.", "values": {"magnetic_order": "antiferromagnetic", "kind_of_order_is_decided_in_this_method": false, "net_moment_μB_per_formula_unit": 0.0, "site_moments_μB": {"U": [1.99, -1.99], "Se1": [0.04, -0.04], "Se2": [0.04, -0.04], "Se3": [0.03, -0.03], "Se4": [0.05, -0.05]}, "with_spin_orbit": {"sizes_of_spin_moments_μB": {"U": 1.84}}, "without_it_on_the_same_k_points": {"sizes_of_spin_moments_μB": {"U": 1.99}}, "list_of_orders": [{"order": "the ground state's order (spins opposed in none of the U–U pairs at 4.28 Å, none at 7.20 Å and all at 9.47 Å)", "energy_meV_per_magnetic_atom": -1.0}, {"order": "spins opposed in none of the U–U pairs at 4.28 Å, half at 7.20 Å and all at 9.47 Å", "energy_meV_per_magnetic_atom": -0.8}, {"order": "spins opposed in none of the U–U pairs at 4.28 Å, all at 7.20 Å and all at 9.47 Å", "energy_meV_per_magnetic_atom": -0.7}, {"order": "parallel spins", "energy_meV_per_magnetic_atom": 0}, {"order": "spins opposed in all of the U–U pairs at 4.28 Å, half at 7.20 Å and half at 9.47 Å", "energy_meV_per_magnetic_atom": 9.6}]}, "structure": {"cell": {"a": 4.283, "b": 18.449, "c": 13.231}, "sites": [["Ba", "4a", 0, 0.1147, 0], ["Ba", "4a", 0, 0.1232, 0.3648], ["Zn", "4a", 0, 0.4436, 0.2599], ["U", "4a", 0, 0.1991, 0.6706], ["Se", "4a", 0, 0.0459, 0.6602], ["Se", "4a", 0, 0.2964, 0.028], ["Se", "4a", 0, 0.3089, 0.3182], ["Se", "4a", 0, 0.3485, 0.6805], ["Se", "4a", 0, 0.5019, 0.4199]], "relaxed_in": "r²SCAN+rVV10", "starting_structure": "a calculated one from the Alexandria database"}, "ground_state": {"method": "r²SCAN+rVV10", "program": "dft", "energy_above_hull_meV_per_atom": 0}, "notes_on_the_results": {"notes": ["By their coarse meshes of k-points, the list's energies can be several meV off.", "The magnetic order is undecided, since the lowest states are too close to rank with confidence. One of them has a net moment of 2.0 μB per formula unit, and the values are for another. Spins are parallel out to 9.41 Å, and opposed in all of the U–U pairs at 9.47 Å and in all at 9.89 Å. The spins form (010) layers 1.9 to 7.3 Å apart, two up and two down.", "This is the lowest state found from nine collinear starts. The list's distances and energies, per U, are from rougher runs with fewer k-points, on the structure relaxed from parallel spins. With the full k-points, and relaxed only where that promised a gain, this state lies 1.0 meV per U below parallel spins. Relaxing this order promised next to no gain, so its structure is the one to which the parallel start relaxed. In the rougher runs, an opposed order at 0.0 meV per U has a gap in r²SCAN+rVV10 that is 0.07 eV wider than parallel spins'. The list leaves out further states, from 0.0 up.", "The ground state's band edges weren't searched for again with spin–orbit coupling, so its gap with that may be too wide."]}}